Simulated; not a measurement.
{"formula": "La2Rh3As", "space_group": "R-3m", "property": "orbital make-up of the electronic states", "method": {"name": "r²SCAN, with Löwdin's projections of the states", "program": "our DFT code", "known_error": "In our tests on 61 crystals, our DFT code and VASP agreed within 0.05 eV on a centre and 1 point on a share nine times in ten, but another choice of orbitals often changes a share by 10 to 60% of itself, and typically moves a centre by 0.1 eV, or by 0.3 for an early metal's d and 0.7 for a metal's p."}, "notes": ["Our DFT code projects the states on free atoms' orbitals, made orthogonal by Löwdin's method, and our own script averages over energy, so counts and shares are approximate.", "A shell's centre is the mean energy of the middle 80% of its filled states, over all its element's atoms, and its marks are the means around their 10% and 90% points. Its count includes its share of the bonds, so a formally empty shell has one too.", "Energies are from the Fermi level, and states are counted down to −12 eV, or −17 for La 5d, As 4s and As 4p. A shell may have gaps between its marks, so its centre is a mean and needn't be a level. Weight in a distant band can pull a mark far out, and the centre too.", "Densities of states are of both spins, and are converged to about 5%, except beside narrow peaks and in dips. Those at the Fermi level are averaged over about 0.1 eV, so beside a steep edge they take in its tail.", "The rest of the states lies in shells that aren't named, such as most elements' outer s, or in no orbital, as between the atoms. Most metals' empty p shells aren't projected on, so their neighbours' counts and shares take in part of that weight.", "The d shell of La is wide enough to take in part of the neighbours' states, so its weight in the filled states and at the Fermi level can be too high.", "The f shell of La is empty in the free atom, so its count is mixed in from other states, and its weight in the filled states and at the Fermi level depends much on the projection."], "values": {"filled_shells": {"La 5d": {"electrons_per_atom": 2.2, "centre_eV": -2.91, "lower_mark_eV": -6.5, "upper_mark_eV": -0.5}, "La 4f": {"electrons_per_atom": 0.3, "centre_eV": -2.08, "lower_mark_eV": -4.0, "upper_mark_eV": -0.4}, "Rh 4d": {"electrons_per_atom": 8.3, "centre_eV": -2.62, "lower_mark_eV": -4.4, "upper_mark_eV": -1.2}, "As 4s": {"electrons_per_atom": 1.5, "centre_eV": -12.1, "lower_mark_eV": -12.4, "upper_mark_eV": -9.3}, "As 4p": {"electrons_per_atom": 3.5, "centre_eV": -4.45, "lower_mark_eV": -6.0, "upper_mark_eV": -1.4}}, "states_at_the_fermi_level_per_eV_per_atom": 0.65, "mean_states_per_eV_per_atom_in_ranges_from_the_fermi_level": {"−1.5 to 0 eV": 0.64, "−0.3 to 0 eV": 0.5, "0 to 0.3 eV": 0.62, "0 to 1.5 eV": 0.69}, "shares_at_the_fermi_level_percent": {"La 5d": 37, "Rh 4d": 32, "La 4f": 5, "As 4p": 5, "As 4s": 3, "the rest": 17}, "states_at_the_fermi_level_per_eV_per_atom_of_its_element": {"La 5d": 0.73, "La 4f": 0.1, "Rh 4d": 0.42, "As 4s": 0.11, "As 4p": 0.19}}, "structure": {"cell": {"a": 5.692, "c": 12.11}, "sites": [["La", "6c", 0, 0, 0.3726], ["Rh", "9d", 0.5, 0, 0.5], ["As", "3a", 0, 0, 0]], "relaxed_in": "r²SCAN", "starting_structure": "a calculated one from the Alexandria database"}, "ground_state": {"method": "r²SCAN", "program": "our DFT code", "energy_above_hull_meV_per_atom": 103, "magnetic_order": "none"}, "notes_on_the_results": {"notes": ["Within 1.5 eV of the Fermi level the density of states, per eV and atom and averaged over about 0.1 eV, is highest (1.86) at the lower end of that range. Within 1.5 eV of the Fermi level it is lowest (0.44) at −0.35 eV."]}, "run_times": {"this_property": ["Our DFT code, r²SCAN single point with density of states (6 atoms, 8×8×8 k-mesh, 15×15×15 k-mesh for the density of states): 14 s on 16 vCPUs (AMD EPYC)."]}}